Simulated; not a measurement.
{"formula": "MgZnGeO4", "space_group": "P4_122", "property": "dielectric response", "method": {"name": "r²SCAN perturbation theory, at 0 K", "program": "dft", "known_error": "In our tests against measurements, in r²SCAN, electronic permittivities of main-group and closed-shell compounds were typically 4% too high (65 crystals), and static ones under 20 were 4% off (85, mostly measured at room temperature)."}, "notes": ["The indices and the reflectance, at normal incidence, hold well below the gap and above the vibrations, and the polarisability is by Clausius and Mossotti's relation. A single permittivity is a mean over directions, and the single index and the reflectance follow from the mean electronic permittivity. The principal indices are listed lowest first, and the birefringence is their spread.", "Tensors have x along a and y in the plane of a and b, and a Born tensor is that of the atom at its site's listed position, with a row for each direction of the field. An element's sites are numbered in the structure's order.", "The listed frequencies are harmonic, at Γ and transverse, with each degenerate set given once. Stability away from Γ wasn't calculated.", "The static permittivity is for a cell that keeps its shape, so it leaves out any part from a piezoelectric strain.", "The remaining notes are on the crystal's structure and ground state.", "The gap in r²SCAN is typically 20 to 30% too narrow, by our tests."], "structure": {"cell": {"a": 5.895, "c": 8.255}, "sites": [["Mg", "4a", 0, 0.2494, 0], ["Zn", "4c", 0.249, 0.249, 0.375], ["Ge", "4b", 0.5, 0.246, 0], ["O", "8d", 0.0327, 0.2676, 0.7504], ["O", "8d", 0.2679, 0.4812, 0.9809]], "relaxed_in": "r²SCAN", "starting_structure": "a calculated one from the Open Quantum Materials Database"}, "values": {"static_permittivity": 9.34, "electronic_permittivity": 3.55, "ionic_permittivity": 5.78, "refractive_index": 1.88, "principal_refractive_indices": [1.883, 1.885, 1.885], "birefringence": 0.001, "reflectance_below_the_gap": 0.094, "electronic_polarisability_Å3_per_formula_unit": 7.87, "static_permittivity_tensor": [[9.18, 0, 0], [0, 9.18, 0], [0, 0, 9.64]], "electronic_permittivity_tensor": [[3.55, 0, 0], [0, 3.55, 0], [0, 0, 3.55]], "born_charges_e": [{"site": "Mg", "mean": 1.99, "tensor": [[2.24, 0, -0.2], [0, 1.73, 0], [-0.16, 0, 2.0]]}, {"site": "Zn", "mean": 2.22, "tensor": [[2.24, -0.05, 0.15], [-0.05, 2.24, -0.15], [-0.04, 0.04, 2.17]]}, {"site": "Ge", "mean": 3.82, "tensor": [[3.74, 0, 0.37], [0, 3.88, 0], [0.35, 0, 3.83]]}, {"site": "O1", "mean": -1.97, "tensor": [[-2.3, -0.34, -0.23], [-0.28, -1.88, 0.02], [-0.28, -0.04, -1.73]]}, {"site": "O2", "mean": -2.04, "tensor": [[-1.8, 0.29, -0.12], [0.27, -2.06, -0.13], [-0.12, -0.1, -2.27]]}], "infrared_active_frequencies_cm-1": [146, 168, 171, 172, 180, 189, 190, 256, 270, 280, 324, 346, 357, 397, 408, 418, 424, 429, 451, 451, 469, 474, 524, 537, 550, 567, 598, 602, 626, 672, 713], "permittivity_that_each_adds": [0.01, 0.01, 0.02, 0.01, 0.0, 0.55, 0.29, 0.01, 0.02, 0.05, 0.02, 0.0, 0.65, 0.74, 0.07, 0.07, 0.37, 0.14, 0.27, 0.4, 1.43, 0.04, 0.01, 0.05, 0.21, 0.07, 0.23, 0.04, 0.01, 0.0, 0.01], "other_optical_frequencies_cm-1": [131, 135, 135, 175, 178, 195, 273, 292, 293, 298, 319, 369, 373, 392, 401, 425, 449, 489, 507, 520, 531, 534, 550, 563, 565, 611, 630, 658, 715, 729], "highest_polar_longitudinal_frequency_cm-1": 738}, "ground_state": {"method": "r²SCAN", "program": "dft", "energy_above_hull_meV_per_atom": 0, "magnetic_order": "none"}, "notes_on_the_results": {"notes": ["Of the 5.78 that the ions add to the mean permittivity, 1.43 comes from the vibration at 469 cm⁻¹ (kinetic energy 70% O, 17% Mg and 13% Ge), 0.74 from that at 397 cm⁻¹ (37% O, 32% Mg and 22% Ge) and 0.65 from that at 357 cm⁻¹ (50% O, 23% Mg and 23% Ge). The lowest vibration that adds 0.1 or more is at 189 cm⁻¹ (60% Zn, 17% Ge and 15% O), and adds 0.55. The polar vibrations' mean frequency, weighted by what each adds and taken over inverse squares, is 339 cm⁻¹.", "The lowest optical vibration's kinetic energy is 60% Zn, 27% Ge and 11% O, and the highest one's 99% O."]}, "run_times": {"this_property": ["r²SCAN DFPT Γ-point phonons, permittivity and Born charges with their ground state (28 atoms, 36 k-points, further k-points of its own for the field's response): 67 s on 16 vCPUs (AMD EPYC)."]}}